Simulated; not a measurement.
{"material": "I4₁md TaAs(001) on Fm-3m ZrB₁₂(100)", "family": "joints between two conductors", "design": {"substrate": "ZrB12", "film": "TaAs", "fit": 1}, "method": "One abrupt interface between two stoichiometric slabs in vacuum, at 0 K, with the film strained to the substrate. Indices are on the axes of each space group's standard setting. Each crystal was relaxed beforehand in r²SCAN+rVV10 in VASP. The learned potential PET-MAD ranked its faces and endings, and with D3 chose the arrangement, and but for magnetic metals and some other magnets set the film's thinning and inner displacements and each slab's far face, which DFT holds as they are. r²SCAN+rVV10 in our DFT code (PAW, 480 eV, dipole correction) relaxed up to 6 Å on each side of the interface, and the same atoms of each slab alone, for up to three pairs of endings. The values are those of the pair with the highest work of separation less the cost of its two cuts, which is the potential's less what the bare slabs gain in DFT.", "check_against_measurements": {"summary": "The works were compared with published values for 30 pairs. The 6 pairs of solid elements, whose values rest on estimated surface energies, were 0.27 J/m² off (root mean square), but the 24 of a metal on a carbide, nitride or boride, mostly measured as liquid drops and then raised by 28% (the median by which the solid metals' calculated surface energies exceed their liquids' measured surface tensions), were 1.3 J/m² too high on average, and their differences hardly beat predicting none (1.15 against 1.26 J/m²). The work functions of 41 faces, nearly all of elements, were 0.31 eV off, and 0.11 eV too low on average. Works between other compounds, and the distance, are unchecked. About a fifth of the library was added after this comparison: most of its magnets, ordered alloys and semimetals, every crystal of over 24 atoms, and those with Pr, Nd or a noble gas.", "properties": {"work of separation": {"bar": "missed, with an error in a change of 1.18 J/m², against a bar of 0.45 and 1.44 for predicting no change", "least_change_taken_as_resolved": "1.45 J/m²"}, "contact potential": {"bar": "missed, with an error in a change of 0.41 eV, against a bar of 0.30 and 0.82 for predicting no change", "least_change_taken_as_resolved": "0.45 eV"}}}, "warnings": ["Nothing tests how far the two crystals would react in time, or whether this interface could be grown. Other faces, endings or oxygen contents can give very different values."], "caution": "Some of these results are doubtful; see the notes after them.", "substrate": {"formula": "ZrB12", "space_group": "Fm-3m", "lattice_lengths_A": [7.388, 7.388, 7.388], "face": "(100)", "cells_in_the_ending": 1, "outer_planes_before_relaxing": "B₄, B₄ at 1.2 Å, ZrB₄ at 2.4 Å", "on_the_relaxed_bare_face": "each element's outermost atom lies at a depth of 0.0 Å for B and 2.5 Å for Zr", "bare_work_function_eV": 4.86}, "film": {"formula": "TaAs", "space_group": "I4_1md", "lattice_lengths_A": [3.437, 3.437, 11.67], "face": "(001)", "cells_in_the_ending": 1, "outer_planes_before_relaxing": "Ta, As at 1.0 Å, Ta at 2.9 Å", "on_the_relaxed_bare_face": "each element's outermost atom lies at a depth of 0.0 Å for As and 1.0 Å for Ta", "note": "The lattice lengths are the unstrained crystal's, and the bare levels the strained film's.", "bare_work_function_eV": 4.36}, "fit": "9 cells of TaAs(001) on 4 of ZrB₁₂(100), with [100] along [011], in 109.2 Å² and 228 atoms; the film is strained by +1.3% and +1.3% in the plane and −0.9% along its normal", "values": {"work_of_separation_J_per_m2": 2.45, "shortest_distance_across_A": 2.11, "contact_potential_eV": -0.5}, "standard_errors": {}, "definitions": {"work_of_separation_J_per_m2": "The energy to part the interface into two relaxed slabs, with the film still strained.", "shortest_distance_across_A": "The shortest distance between an atom of the substrate and one of the film.", "contact_potential_eV": "The film's work function less the substrate's, on the bare faces that join."}, "search": ["the learned potential PET-MAD, with D3's dispersion, relaxed 32 placings of 2 pairs of endings, and has a work of separation of 2.68 J/m² for this one", "ZrB₁₂ ends, before relaxing and in one cell of its face, in B₄, B₄ at 1.2 Å, ZrB₄ at 2.4 Å", "TaAs ends, before relaxing and in one cell of its face, in Ta, As at 1.0 Å, Ta at 2.9 Å"], "other_endings": ["in the same DFT with ZrB₁₂ ending in ZrB₄, B₄ at 1.3 Å, B₄ at 2.4 Å, which ranks 0.31 J/m² behind: contact potential +0.40 eV and work of separation 1.94 J/m², with a bare work function of 3.96 eV for ZrB₁₂ and Ta–B nearest across (its joined cell's furthest atom, of B, moved 0.89 Å; less sure, for a rearranged bare slab)"], "bonding": "shortest distance across 2.11 Å (Ta–B, the film's atom first); contacts within 1.17 times their covalent radii and 0.7 Å of both atoms' shortest: Ta–B 40.3 per nm² at 2.11–2.92 Å", "structure": {"cell_A": [[10.448, 0.0, 0.0], [0.0, 10.448, 0.0], [0.0, 0.0, 34.56]], "symbols": "Zr B B B B B B B B B B B B Zr B B B B B B B B B B B B Zr B B B B B B B B B B B B Zr B B B B B B B B B B B B Zr B B B B B B B B B B B B Zr B B B B B B B B B B B B Zr B B B B B B B B B B B B Zr B B B B B B B B B B B B Zr B B B B B B B B B B B B Zr B B B B B B B B B B B B Zr B B B B B B B B B B B B Zr B B B B B B B B B B B B As Ta As Ta As Ta As Ta As Ta As Ta As Ta As Ta As Ta As Ta As Ta As Ta As Ta As Ta As Ta As Ta As Ta As Ta As Ta As Ta As Ta As Ta As Ta As Ta As Ta As Ta As Ta As Ta As Ta As Ta As Ta As Ta As Ta As Ta As Ta As Ta", "substrate_atoms": 156, "positions_from_the_learned_potential_A": [[2.65, 2.56, 7.14], [3.68, 0.27, 6.71], [2.03, 0.07, 6.93], [10.39, 3.16, 6.98], [10.19, 1.53, 6.7], [0.92, 0.89, 7.95], [4.32, 4.31, 7.94], [0.99, 4.24, 7.86], [4.39, 0.84, 8.18], [1.73, 1.7, 9.24], [3.52, 3.49, 9.23], [1.74, 3.48, 9.21], [3.52, 1.71, 9.33], [0.01, 0.0, 10.49], [0.86, 2.62, 10.5], [4.4, 2.65, 10.52], [2.58, 0.82, 10.52], [2.6, 4.37, 10.5], [3.5, 3.5, 11.76], [1.73, 1.73, 11.76], [3.5, 1.73, 11.76], [1.73, 3.5, 11.76], [4.37, 4.4, 12.9], [0.82, 0.86, 12.91], [4.46, 0.77, 12.77], [0.88, 4.34, 12.94], [2.46, 2.76, 14.2], [3.5, 0.29, 14.13], [1.77, 0.18, 14.23], [0.01, 3.44, 14.19], [0.05, 1.74, 14.22], [0.85, 0.9, 15.6], [4.32, 4.37, 15.6], [0.87, 4.35, 15.4], [4.56, 0.66, 15.5], [1.9, 1.89, 16.57], [3.33, 3.32, 16.57], [1.62, 3.61, 16.78], [3.57, 1.65, 16.33], [2.65, 7.78, 7.14], [3.68, 5.5, 6.71], [2.03, 5.3, 6.93], [10.39, 8.38, 6.98], [10.19, 6.75, 6.7], [0.92, 6.11, 7.95], [4.32, 9.53, 7.94], [0.99, 9.46, 7.86], [4.39, 6.06, 8.18], [1.73, 6.93, 9.24], [3.52, 8.72, 9.23], [1.74, 8.71, 9.21], [3.52, 6.93, 9.33], [0.01, 5.23, 10.49], [0.86, 7.85, 10.5], [4.4, 7.87, 10.52], [2.58, 6.05, 10.52], [2.6, 9.59, 10.5], [3.5, 8.72, 11.76], [1.73, 6.95, 11.76], [3.5, 6.95, 11.76], [1.73, 8.72, 11.76], [4.25, 9.48, 13.1], [0.89, 6.11, 12.94], [4.32, 6.17, 13.02], [0.94, 9.55, 13.03], [2.45, 7.68, 14.18], [3.48, 5.16, 14.22], [1.79, 5.22, 14.19], [10.39, 8.7, 14.22], [10.44, 7.01, 14.19], [0.87, 6.1, 15.4], [4.25, 9.48, 15.05], [0.93, 9.51, 15.46], [4.28, 6.16, 15.46], [1.6, 6.82, 16.83], [3.49, 8.73, 16.24], [1.85, 8.53, 16.53], [3.31, 7.08, 16.53], [7.88, 2.56, 7.14], [8.9, 0.27, 6.71], [7.25, 0.07, 6.93], [5.17, 3.16, 6.98], [4.97, 1.53, 6.7], [6.15, 0.89, 7.95], [9.55, 4.31, 7.94], [6.22, 4.24, 7.86], [9.62, 0.84, 8.18], [6.96, 1.7, 9.24], [8.75, 3.49, 9.23], [6.96, 3.48, 9.21], [8.74, 1.71, 9.33], [5.23, 0.0, 10.49], [6.08, 2.62, 10.5], [9.62, 2.65, 10.52], [7.8, 0.82, 10.52], [7.83, 4.37, 10.5], [8.72, 3.5, 11.76], [6.95, 1.73, 11.76], [8.72, 1.73, 11.76], [6.95, 3.5, 11.76], [9.56, 4.34, 12.94], [6.19, 0.97, 13.1], [9.51, 0.9, 13.02], [6.13, 4.28, 13.04], [8.0, 2.76, 14.18], [8.67, 10.29, 14.23], [6.95, 10.17, 14.14], [5.04, 3.45, 14.22], [4.93, 1.72, 14.13], [6.19, 0.97, 15.05], [9.57, 4.35, 15.4], [6.16, 4.29, 15.45], [9.51, 0.94, 15.47], [6.95, 1.72, 16.25], [8.84, 3.63, 16.82], [7.14, 3.37, 16.52], [8.58, 1.92, 16.54], [7.88, 7.78, 7.14], [8.9, 5.5, 6.71], [7.25, 5.3, 6.93], [5.17, 8.38, 6.98], [4.97, 6.75, 6.7], [6.15, 6.11, 7.95], [9.55, 9.53, 7.94], [6.22, 9.46, 7.86], [9.62, 6.06, 8.18], [6.96, 6.93, 9.24], [8.75, 8.72, 9.23], [6.96, 8.71, 9.21], [8.74, 6.93, 9.33], [5.23, 5.23, 10.49], [6.08, 7.85, 10.5], [9.62, 7.87, 10.52], [7.8, 6.05, 10.52], [7.83, 9.59, 10.5], [8.72, 8.72, 11.76], [6.95, 6.95, 11.76], [8.72, 6.95, 11.76], [6.95, 8.72, 11.76], [9.62, 9.59, 12.91], [6.07, 6.05, 12.9], [9.57, 6.1, 12.93], [5.99, 9.68, 12.78], [7.98, 7.7, 14.2], [8.66, 5.23, 14.19], [6.96, 5.29, 14.22], [5.5, 8.72, 14.13], [5.39, 7.0, 14.22], [6.12, 6.07, 15.6], [9.6, 9.54, 15.6], [5.88, 9.79, 15.5], [9.57, 6.1, 15.4], [7.11, 7.13, 16.57], [8.54, 8.56, 16.57], [6.87, 8.79, 16.33], [8.82, 6.84, 16.78], [5.23, 5.22, 27.86], [6.97, 3.48, 26.91], [3.48, 5.22, 24.92], [5.22, 3.48, 23.96], [3.5, 3.47, 22.01], [5.23, 1.75, 21.06], [5.22, 3.57, 19.07], [7.08, 1.89, 18.37], [8.71, 5.22, 27.86], [0.01, 3.48, 26.91], [6.97, 5.22, 24.92], [8.71, 3.48, 23.96], [6.96, 3.47, 22.01], [8.73, 1.74, 21.06], [8.84, 3.6, 19.24], [0.01, 1.96, 17.97], [1.74, 5.22, 27.86], [3.49, 3.48, 26.91], [0.0, 5.22, 24.92], [1.74, 3.48, 23.96], [0.0, 3.47, 22.05], [1.72, 1.73, 21.06], [1.61, 3.59, 19.24], [3.38, 1.84, 18.43], [5.23, 1.73, 27.86], [6.97, 10.44, 26.91], [3.48, 1.74, 24.92], [5.22, 10.45, 23.96], [3.48, 10.45, 21.98], [5.22, 8.71, 21.06], [5.22, 0.0, 19.03], [7.06, 8.62, 18.43], [8.71, 1.73, 27.86], [0.01, 10.44, 26.91], [6.97, 1.74, 24.92], [8.71, 10.45, 23.96], [6.97, 0.0, 21.98], [8.72, 8.72, 21.06], [8.81, 0.02, 19.05], [10.42, 8.5, 17.97], [1.74, 1.73, 27.86], [3.49, 10.44, 26.91], [0.0, 1.74, 24.92], [1.74, 10.45, 23.96], [0.0, 0.0, 22.01], [1.72, 8.71, 21.07], [1.63, 10.44, 19.05], [3.36, 8.57, 18.36], [5.23, 8.7, 27.86], [6.97, 6.96, 26.91], [3.48, 8.7, 24.92], [5.22, 6.96, 23.96], [3.49, 6.98, 22.01], [5.23, 5.23, 21.06], [5.22, 6.88, 19.07], [7.17, 5.24, 18.01], [8.71, 8.7, 27.86], [0.01, 6.96, 26.91], [6.97, 8.7, 24.92], [8.71, 6.96, 23.96], [6.95, 6.99, 22.01], [8.69, 5.23, 21.18], [8.83, 6.87, 19.24], [10.45, 5.22, 17.41], [1.74, 8.7, 27.86], [3.49, 6.96, 26.91], [0.0, 8.7, 24.92], [1.74, 6.96, 23.96], [10.45, 6.98, 22.05], [1.75, 5.23, 21.18], [1.59, 6.86, 19.23], [3.27, 5.21, 18.0]], "relaxed_positions_A": [[2.65, 2.56, 7.14], [3.68, 0.27, 6.71], [2.03, 0.07, 6.93], [10.39, 3.16, 6.98], [10.19, 1.53, 6.7], [0.92, 0.89, 7.95], [4.32, 4.31, 7.94], [0.99, 4.24, 7.86], [4.39, 0.84, 8.18], [1.73, 1.7, 9.24], [3.52, 3.49, 9.23], [1.74, 3.48, 9.21], [3.52, 1.71, 9.33], [0.01, 0.0, 10.49], [0.86, 2.62, 10.5], [4.4, 2.65, 10.52], [2.58, 0.82, 10.52], [2.6, 4.37, 10.5], [3.5, 3.5, 11.76], [1.73, 1.73, 11.76], [3.5, 1.73, 11.76], [1.73, 3.5, 11.76], [4.33, 4.36, 12.95], [0.86, 0.9, 12.95], [4.39, 0.83, 12.84], [0.89, 4.33, 12.96], [2.46, 2.75, 14.21], [3.49, 0.26, 14.19], [1.76, 0.16, 14.26], [0.0, 3.42, 14.21], [0.04, 1.72, 14.25], [0.76, 0.83, 15.67], [4.42, 4.48, 15.69], [0.89, 4.34, 15.42], [4.55, 0.68, 15.59], [1.82, 1.83, 16.61], [3.4, 3.42, 16.61], [1.63, 3.61, 16.76], [3.5, 1.77, 16.3], [2.65, 7.78, 7.14], [3.68, 5.5, 6.71], [2.03, 5.3, 6.93], [10.39, 8.38, 6.98], [10.19, 6.75, 6.7], [0.92, 6.11, 7.95], [4.32, 9.53, 7.94], [0.99, 9.46, 7.86], [4.39, 6.06, 8.18], [1.73, 6.93, 9.24], [3.52, 8.72, 9.23], [1.74, 8.71, 9.21], [3.52, 6.93, 9.33], [0.01, 5.23, 10.49], [0.86, 7.85, 10.5], [4.4, 7.87, 10.52], [2.58, 6.05, 10.52], [2.6, 9.59, 10.5], [3.5, 8.72, 11.76], [1.73, 6.95, 11.76], [3.5, 6.95, 11.76], [1.73, 8.72, 11.76], [4.28, 9.51, 13.08], [0.89, 6.12, 12.97], [4.35, 6.14, 12.99], [0.93, 9.57, 13.01], [2.48, 7.71, 14.18], [3.5, 5.18, 14.26], [1.81, 5.22, 14.21], [10.4, 8.73, 14.25], [10.44, 7.03, 14.21], [0.84, 6.07, 15.42], [4.26, 9.49, 15.13], [0.99, 9.49, 15.49], [4.25, 6.22, 15.49], [1.54, 6.78, 16.8], [3.52, 8.77, 16.37], [1.86, 8.47, 16.6], [3.22, 7.11, 16.58], [7.88, 2.56, 7.14], [8.9, 0.27, 6.71], [7.25, 0.07, 6.93], [5.17, 3.16, 6.98], [4.97, 1.53, 6.7], [6.15, 0.89, 7.95], [9.55, 4.31, 7.94], [6.22, 4.24, 7.86], [9.62, 0.84, 8.18], [6.96, 1.7, 9.24], [8.75, 3.49, 9.23], [6.96, 3.48, 9.21], [8.74, 1.71, 9.33], [5.23, 0.0, 10.49], [6.08, 2.62, 10.5], [9.62, 2.65, 10.52], [7.8, 0.82, 10.52], [7.83, 4.37, 10.5], [8.72, 3.5, 11.76], [6.95, 1.73, 11.76], [8.72, 1.73, 11.76], [6.95, 3.5, 11.76], [9.55, 4.33, 12.97], [6.17, 0.94, 13.08], [9.54, 0.87, 12.99], [6.1, 4.3, 13.01], [7.97, 2.74, 14.18], [8.7, 10.3, 14.26], [6.98, 10.22, 14.19], [5.06, 3.47, 14.26], [4.97, 1.74, 14.19], [6.19, 0.96, 15.13], [9.6, 4.39, 15.42], [6.19, 4.22, 15.48], [9.47, 0.97, 15.51], [6.93, 1.69, 16.36], [8.9, 3.68, 16.8], [7.22, 3.35, 16.58], [8.59, 1.99, 16.6], [7.88, 7.78, 7.14], [8.9, 5.5, 6.71], [7.25, 5.3, 6.93], [5.17, 8.38, 6.98], [4.97, 6.75, 6.7], [6.15, 6.11, 7.95], [9.55, 9.53, 7.94], [6.22, 9.46, 7.86], [9.62, 6.06, 8.18], [6.96, 6.93, 9.24], [8.75, 8.72, 9.23], [6.96, 8.71, 9.21], [8.74, 6.93, 9.33], [5.23, 5.23, 10.49], [6.08, 7.85, 10.5], [9.62, 7.87, 10.52], [7.8, 6.05, 10.52], [7.83, 9.59, 10.5], [8.72, 8.72, 11.76], [6.95, 6.95, 11.76], [8.72, 6.95, 11.76], [6.95, 8.72, 11.76], [9.58, 9.56, 12.95], [6.12, 6.09, 12.95], [9.56, 6.12, 12.95], [6.07, 9.6, 12.87], [7.98, 7.71, 14.22], [8.64, 5.24, 14.21], [6.94, 5.28, 14.26], [5.46, 8.69, 14.19], [5.37, 6.97, 14.26], [6.01, 5.96, 15.7], [9.7, 9.63, 15.68], [5.9, 9.77, 15.58], [9.55, 6.12, 15.42], [7.03, 7.02, 16.61], [8.63, 8.64, 16.61], [6.96, 8.68, 16.29], [8.81, 6.85, 16.76], [5.23, 5.22, 27.94], [6.97, 3.48, 27.0], [3.48, 5.22, 25.0], [5.22, 3.48, 24.04], [3.49, 3.46, 22.09], [5.23, 1.75, 21.14], [5.21, 3.55, 19.11], [7.08, 1.84, 18.48], [8.71, 5.22, 27.94], [0.0, 3.48, 27.0], [6.97, 5.22, 25.0], [8.71, 3.48, 24.04], [6.96, 3.47, 22.09], [8.73, 1.72, 21.14], [8.82, 3.59, 19.31], [0.03, 1.96, 18.02], [1.74, 5.22, 27.94], [3.49, 3.48, 27.0], [0.0, 5.22, 25.0], [1.74, 3.48, 24.04], [0.0, 3.47, 22.11], [1.72, 1.71, 21.11], [1.73, 3.52, 19.28], [3.45, 1.69, 18.41], [5.23, 1.74, 27.94], [6.97, 10.44, 27.0], [3.48, 1.74, 25.0], [5.22, 10.45, 24.04], [3.48, 10.45, 22.08], [5.22, 8.69, 21.14], [5.23, -0.01, 19.16], [7.0, 8.75, 18.41], [8.71, 1.74, 27.94], [0.0, 10.44, 27.0], [6.97, 1.74, 25.0], [8.71, 10.45, 24.04], [6.97, -0.0, 22.08], [8.73, 8.74, 21.12], [8.82, 0.01, 19.12], [10.41, 8.49, 18.03], [1.74, 1.74, 27.94], [3.49, 10.44, 27.0], [0.0, 1.74, 25.0], [1.74, 10.45, 24.04], [0.0, -0.0, 22.11], [1.72, 8.73, 21.14], [1.62, 10.43, 19.11], [3.37, 8.6, 18.48], [5.23, 8.7, 27.94], [6.97, 6.96, 27.0], [3.48, 8.7, 25.0], [5.22, 6.96, 24.04], [3.49, 6.97, 22.09], [5.22, 5.22, 21.11], [5.24, 6.9, 19.12], [7.17, 5.22, 18.05], [8.71, 8.7, 27.94], [0.0, 6.96, 27.0], [6.97, 8.7, 25.0], [8.71, 6.96, 24.04], [6.96, 6.98, 22.09], [8.69, 5.23, 21.23], [8.72, 6.92, 19.28], [10.45, 5.23, 17.53], [1.74, 8.7, 27.94], [3.49, 6.96, 27.0], [0.0, 8.7, 25.0], [1.74, 6.96, 24.04], [10.45, 6.97, 22.12], [1.75, 5.21, 21.23], [1.62, 6.86, 19.31], [3.28, 5.24, 18.04]], "largest_force_eV_per_A": 0.066}, "notes_on_the_results": {"warnings": ["TaAs has few states at its Fermi level, which its faces, strain or doping can therefore move, and it's calculated without spin–orbit coupling.", "Alone, the slab of TaAs has rearranged, moving an atom of Ta by 2.1 Å. Its bare levels are that slab's, and the work is measured against it."]}, "run_times": ["structure search with the learned potential PET-MAD and D3 (228 atoms): 628 s on 16 vCPUs (AMD EPYC).", "r²SCAN+rVV10 relaxation of a slab in our DFT code, 5 runs (72 to 228 atoms): 78 to 1,387 s each on 16 vCPUs (AMD EPYC).", "r²SCAN+rVV10 single point of a slab in our DFT code, 2 runs (228 atoms): 410 to 438 s each on 60 vCPUs (AMD EPYC, Intel Xeon).", "r²SCAN+rVV10 single point of a slab in our DFT code, 3 runs (72 to 156 atoms): 124 to 307 s each on 16 vCPUs (AMD EPYC, Intel Xeon)."]}